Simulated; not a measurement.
{"formula": "Nb2RhPd", "space_group": "P4/mmm", "property": "optical response and colour of a metal", "method": {"name": "r²SCAN", "program": "dft", "known_error": "In our tests on 21 metals, its reflectance near 633 nm missed the measured one by 4 percentage points in the median, but by 19 to 28 in copper, TiN and AuAl₂, and in an earlier test by 38 in VN."}, "notes": ["The spectrum is that of independent particles, without local fields or spin–orbit coupling. The free electrons' damping isn't calculated, but taken as 0.1 eV. The transitions between bands are smeared by 0.1 eV, and their lifetimes, which would smooth peaks and dips, are left out.", "A reflectance is a flat surface's at normal incidence, and the colour is that of its mirror reflection in daylight. They and ε are means over polarisations. The film is free-standing and has that mean ε, and the sunlight is AM1.5G. The sphere is far smaller than the wavelength, and a value for a range is a mean over photon energy. The dip is the lowest clear local minimum from 390 to 750 nm, and its place is only rough.", "The lowest plasmon is taken as the first energy at which ε₁ rises through zero with an ε₂ under 2, or under 5 if that zero is sharp. The strongest peak of energy loss can lie far higher. Over 8 eV ε₁ often grazes zero, so the plasmon can be many eV wide, and another zero could have counted. Its energy hasn't been tested against measurement."], "values": {"unscreened_plasma_energy_of_free_electrons_eV": 6.79, "least_unscreened_plasma_energy_over_polarisations_eV": 6.68, "polarisation_of_plasmon_and_onset": "none, as they are those of the mean ε", "lowest_plasmon_eV": 9.52, "interband_onset_eV": null, "reflectance_percent": {"450 nm": 53, "550 nm": 66, "633 nm": 69, "650 nm": 68}, "permittivity_at_633_nm": {"ε1": -14, "ε2": 31}, "dip_in_reflectance": {"wavelength_nm": 460, "reflectance_percent": 53}, "interband_ε2": {"0.5 eV": 45, "0.75 eV": 33, "1 eV": 32, "1.25 eV": 38, "1.5 eV": 46, "2 eV": 29, "3 eV": 19, "5 eV": 13}, "plasmonic_quality_−ε1/ε2_at_633_nm": 0.45, "colour_CIELAB": {"L*": 85, "a*": -1, "b*": 10, "C*": 10}, "sunlight_absorbed_by_an_opaque_piece_percent": 32, "daylight_through_a_10_nm_film_percent": 17, "width_of_hyperbolic_range_eV": 0.0, "absorption_of_a_small_sphere_in_water_um2_per_um3": {"400 to 700 nm": 12, "700 to 1350 nm": 3.7}, "mean_interband_ε2_from_800_to_2500_nm": 37}, "structure": {"cell": {"a": 3.985, "c": 3.987}, "sites": [["Nb", "2e", 0, 0.5, 0.5], ["Rh", "1a", 0, 0, 0], ["Pd", "1c", 0.5, 0.5, 0]], "relaxed_in": "r²SCAN", "starting_structure": "a calculated one from the Alexandria database"}, "ground_state": {"method": "r²SCAN", "program": "dft", "energy_above_hull_meV_per_atom": 39, "magnetic_order": "none"}, "notes_on_the_results": {"notes": ["The free electrons' plasma energy is 6.79 eV (6.7 across c and 7.0 along c). With the transitions between bands, the lowest plasmon lies at 9.52 eV, where the mean ε₁ rises through zero and ε₂, with the free electrons' part, is 1.5.", "Up to 8 eV, the mean ε₂ of the transitions between bands has a local peak of 46 at 1.5 eV. It is already over 1 at 0.3 eV, the lowest energy that is looked at, so no onset is given. A clear window, in which it stays under 1 just above the plasmon, is looked for only where the plasmon lies under 5 eV.", "At 633 nm, by axis, ε is −19 + 35i across c and −3.8 + 25i along c. Depending on the polarisation, it reflects 73% across c and 60% along c, a contrast of 13 points.", "The absorption of a small sphere of it in water has no strong, clear peak between 0.5 and 5 eV, but rises to 41 μm² per μm³ by 5 eV. The sphere's plasmon needs ε₁ near −3.5 and a small ε₂.", "From 2.62 eV to 4.68 eV, ε₁ is negative for one polarisation and positive for another, and that is the widest of several such stretches. But to count as hyperbolic it has to be larger in size than ε₂ in both, and no such range is 0.05 eV wide. Within that stretch it comes nearest at 3.48 eV, where ε is −4.7 + 16i across c and 3.9 + 15i along c."]}, "run_times": {"this_property": ["r²SCAN single point with independent-particle optics (4 atoms, 896 k-points, 448-point k-mesh for the optics, 72 bands, k·p interpolation between the k-points): 43 s on 4 vCPUs (Intel Xeon)."]}}